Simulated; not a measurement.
{"formula": "La8CoAg2", "space_group": "C2/m", "property": "relaxed structure and formation energy", "method": {"name": "r²SCAN", "program": "dft", "known_error": "On magnetic metals in our tests, it missed measured formation enthalpies by 0.08 eV per atom and volumes by 2% on average. Its competing phases and elements may have used any of our builds. Put on one zero, their energies agreed within 0.13 meV per atom in nine of ten, but about one magnetic run in fifty ended in another state."}, "notes": ["A learned potential took the relaxation's first steps, and DFT finished it. No distortion of lower symmetry was looked for, except any that an order of spins or orbitals brings, so the crystal may be unstable against one.", "The hull is built from a list of measured and predicted phases of these elements, in the same method. Most of those were relaxed by a learned potential and then loosely by DFT, which in a few left the potential's cell as it was.", "In our tests the cohesive energies of 22 transition metals missed by 0.4 eV per atom on average, and a compound carries its elements' errors in proportion.", "The states at the Fermi level are averaged over about 0.1 eV.", "A label such as La1 counts that element's sites, in the structure's order.", "The formation energy is relative to double hcp La, ferromagnetic fcc Co (lower in r²SCAN than its usual form) and fcc Ag.", "Our list of phases has no other structure of this formula, so none was compared.", "r²SCAN puts the magnetic metals Cr, Fe and Co too low in energy beside many of their compounds, so one that has been made can seem unstable, most of all where that element is among its competing phases. In our tests, the formation energies of CoSb, Co₂P, Zr₂Co, HfCo₂, FeGe, FeSi and Cr₃Si lay about 0.1 to 0.2 eV per atom above measured ones, but those of Pt's alloys with Cr or Fe (CrPt₃, FePt, FePt₃ and Fe₃Pt) lay about as far below.", "r²SCAN can give a metal moments that are too large, or that the real one lacks, and can choose the wrong order."], "structure": {"cell": {"a": 19.392, "b": 5.356, "c": 7.068, "beta": 113.38}, "sites": [["La", "4i", 0.0871, 0, 0.7213], ["La", "4i", 0.1643, 0, 0.3236], ["La", "4i", 0.2976, 0, 0.9156], ["La", "4i", 0.4808, 0, 0.7621], ["Co", "2a", 0, 0, 0], ["Ag", "4i", 0.33, 0, 0.3866]], "relaxed_in": "r²SCAN", "before_relaxation": {"source": "a calculated one from the Alexandria database", "space_group": "C2/m", "cell": {"a": 18.475, "b": 5.536, "c": 6.897, "beta": 108.76}, "sites": [["La", "4i", 0.0861, 0, 0.7526], ["La", "4i", 0.1626, 0, 0.3257], ["La", "4i", 0.2934, 0, 0.9097], ["La", "4i", 0.4811, 0, 0.773], ["Co", "2a", 0, 0, 0], ["Ag", "4i", 0.3377, 0, 0.3891]]}}, "values": {"formation_energy_eV_per_atom": -0.085, "energy_above_hull_meV_per_atom": 37, "cohesive_energy_eV_per_atom": 3.9, "band_gap_eV": 0.0, "states_at_fermi_level_per_eV_per_atom": 0.86, "unenhanced_sommerfeld_coefficient_mJ_per_K2_per_mol_of_atoms": 2.03, "density_g_per_cm3": 6.83, "volume_Å3_per_atom": 30.63, "magnetic_order": "antiferromagnetic", "kind_of_order_is_decided_in_this_method": true, "net_moment_μB_per_formula_unit": 0.0, "dimensions_of_bonding": 3, "is_polar": false, "nearest_neighbours_Å": {"La–Ag": 3.06, "La–Co": 3.06}, "neighbours": {"La1": "1 Co at 3.06 Å, 2 Ag at 3.36 Å and 8 La at 3.46 to 3.91 Å", "La2": "3 Ag (1 at 3.06 and 2 at 3.35 Å), 1 Co at 3.10 Å and 7 La at 3.40 to 3.95 Å", "La3": "3 Ag (1 at 3.13 and 2 at 3.70 Å) and 9 La at 3.40 to 3.98 Å", "La4": "1 Ag at 3.07 Å, 2 Co at 3.10 Å and 10 La at 3.14 to 4.12 Å", "Co": "8 La (2 at 3.06 and 6 at 3.10 Å) [cube]", "Ag": "9 La at 3.06 to 3.70 Å"}, "lowest_mixture_of_other_formulas": [{"formula": "La2Ag", "space_group": "Pnma", "share_of_atoms": 0.545, "formation_energy_eV_per_atom": -0.181, "structure_is_by_analogy": true}, {"formula": "La4Co", "space_group": "I4_1/amd", "share_of_atoms": 0.455, "formation_energy_eV_per_atom": -0.05, "structure_is_from": "Alexandria"}], "energy_above_that_mixture_meV_per_atom": 37}, "run_times": {"relaxation_and_ground_state": ["The learned potential PET-OMat, first guess at the structure, which DFT may not use (11 atoms): 8 s on 4 vCPUs (AMD EPYC).", "r²SCAN single point, 2 runs (11 atoms): 28 s (120 k-points, light settings) and 87 s (36 k-points, spin-polarised) on 4 vCPUs (Intel Xeon).", "r²SCAN single point, 12 runs (spin-polarised): from 31 s (11 atoms, 120 k-points, light settings) to 2.9 min (22 atoms, 168 k-points) on 16 vCPUs (Intel Xeon), summing to 14 min.", "r²SCAN relaxation, 2 runs (11 atoms, 144 k-points, spin-polarised): 67 s (5 steps) and 4.9 min (10 steps) on 16 vCPUs (Intel Xeon).", "r²SCAN single point with band energies (22 atoms, 168 k-points, bands at 112 k-points, spin-polarised): 8.7 min on 16 vCPUs (AMD EPYC).", "Together these used 7.7 vCPU-hours."]}}